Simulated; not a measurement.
{"film": "amorphous In–Sn oxide (In:Sn = 5:1)", "defect": "one H in an oxygen vacancy", "series": "Single H atoms in oxygen vacancies in amorphous In–Sn oxide (In:Sn = 5:1), from site to site", "method": "Plane-wave PAW DFT in our DFT code, at the one k-point (¼, ¼, ¼) and at the film's own fixed lattice. r²SCAN found the structures, with the middle of a smooth cutoff at 330 eV in the searches and then at 540 eV. HSE06, DD-PBE0 and HISS are single points at those structures, at 510 eV. DD-PBE0 has 1/ε∞ = 0.242 of exact exchange, by the film's calculated ε∞, and HISS is a double range-separated hybrid. An even number of electrons was relaxed without spin, and then tested for a lower magnetic state in r²SCAN, but in the hybrids only at saddles with a narrow gap. \"HSE06, relaxed\" is no single point, but has each structure converged again in HSE06. At each charge DFT relaxed starting structures about the site, and for a full shell that stayed there a learned potential proposed more. The lowest form at the site was taken, which needn't be the lowest in the cell. Where hops were searched, it then settled, step by step, into any lower minimum that it reaches with its electrons kept, either over less than 0.2 eV or, if that minimum is no hop away, by a way no higher than its lowest hop. Values are for the settled form unless they say otherwise. Only forms with the H on metal were searched, and a hydroxyl beside trapped electrons may lie lower, as one did by 1.1 eV in r²SCAN in a cell of amorphous SnO₂. Further electrons count as the defect's if a metal within 4.2 Å of the H has a good share of them, so their trap may be a new bond beside it. Some starts at −1 moved metals, an O or the H by 1 to 3 Å to make room for one, and how fast such a form arises is unknown. The learned potential followed up only the first round of those starts, and only where that gave a new or lower form. A formation energy has the Fermi level at the conduction edge, counts O from ½O₂ and H from ½H₂ at rest, and has Kumagai and Oba's correction for a charge's images. A level (q/q′) is the Fermi level at which those charges tie. Levels are counted from the same method's conduction edge in the perfect cell, with its atoms at rest, so a negative one is in the gap and a positive one in the band. That edge is at Γ, from a 2×2×2 mesh. Electrons that spread over more than a quarter of the atoms are the band's, and give no value. Atoms' shares and charges, lengths and harmonic wavenumbers are r²SCAN's. A free energy adds the ideal gas and three modes for each atom that comes or goes, and no other change in the film's vibrations or edges. To see whether the glass itself had relaxed, each full shell's form was undone, with any missing O put back in the best of up to 25 holes. A form one hop away wasn't, and may include such a gain. It's the end of one of the lowest few hops, and others may end lower. A metal counts as bonded to O and to H within 2.65 and 2.45 Å for In and 2.6 and 2.35 Å for Sn. A bond to O is broken or made if it passes that by 0.15 Å on both sides. Coordinates are in Å from the O, the vacant site, the H or the middle of two H.", "film's_making": "The film is modelled by 6 cubic and periodic cells of 155 atoms, with no surface and no hydrogen of their own. They're fully oxidised (In at +3, Sn at +4), so no cation dopes them, and they have no carriers. A learned potential cooled each from a melt, at 30 K/ps from 1,900 to 700 K, at no pressure. Its cations began mixed at random, and cells so small can't show whether they would separate. 3 more of this film's cells were dropped for beginning to crystallise. r²SCAN relaxed the cells to zero pressure, though a cube keeps a shear stress, mostly of 1 to 2 GPa, and aged them: it put a vacancy (neutral, and +2) or a proton at each O, or a hydride beside each metal atom, relaxed, undid that and relaxed again, and kept forms that were over 0.04 eV lower with no O–O or metal–metal bond. A wider search can still find lower ones. A sputtered or ALD film isn't made so, and its structure may differ.", "known_errors": "A random sample of defects was repeated, across some tens of amorphous oxides of In or Sn with various other cations. At the same structures, 34 r²SCAN levels differed in VASP by 0.03 eV, and 70 formation energies by 0.05 (root mean squares; 2 and 4% of the gap). From each method's conduction edge, 136 levels lay on average 0.53 eV higher in r²SCAN than in the RPA with G₀W₀'s edge, and 0.38 higher in HSE06 (20 and 14% of G₀W₀'s gap). DD-PBE0's and HISS's differed from the RPA's by 2 and 4% of it (root mean squares), though their gaps are 19 and 23% wider. None of those was a one-electron level, or that of a hydroxyl's own search. The following tests are of the same methods in amorphous In–Ga–Zn oxides, and not in this film. At 34 sites r²SCAN's search was repeated with twice the effort and another seed. Of their 60 forms, 49 kept their energy within 0.05 eV. Seven came out lower, by up to 0.4 eV (about 30% of r²SCAN's gap), and four higher, by up to 0.75. Forms in five compositions were relaxed again in cells eight times as large, in r²SCAN at the lower cutoff and with no new search. Some bare vacancies then gave their electrons to the band, and fell by 0.4 to 1.5 eV (30% of r²SCAN's gap or more), so the small cell can hold forms that a film wouldn't. They were all three neutral ones whose filled level lay within 0.3 eV of the conduction edge, three of 13 from there to 0.7, and seven of nine at +1 within 0.6, but none of 13 deeper forms. With electrons kept at the defect, 39 levels moved by 0.05 eV (root mean square; 4% of that gap), and 81 formation energies by 0.06, but 20 others, in which more than five atoms move over 0.5 Å, by 0.18 (15%). Those tests were made before starts that rearrange the film were added at −1. With about twice the starts, that form's energy then stayed within 0.05 eV at 11 of 16 sites, fell at two, by up to 0.7 eV (about half of r²SCAN's gap), and rose at three, by up to 0.5. In cells eight times as large, 20 forms with two electrons trapped beside one H were relaxed again too. Five of the nine whose filled level lay over r²SCAN's conduction edge or within 0.3 eV of it gave them to the band, but none of 11 deeper ones. With their electrons kept, their levels moved by 0.05 eV (root mean square; 3% of r²SCAN's gap).", "lab_check": "Nothing that this method gives for defects in this film has been checked against measurements. Against six measured amorphous oxides with Sn or Mg, HSE06's gaps were on average 31% too narrow, and HISS's and DD-PBE0's 12 and 15% off (root mean squares). What follows is of the same method in oxides of In, Ga and Zn alone. We found no measured thermodynamic level or formation energy of this defect in an amorphous film, so those and their trends with composition are unchecked. In crystalline ZnO, r²SCAN makes H on an O site a shallow donor, as is observed. Five of hydrogen's harmonic wavenumbers in crystalline ZnO and In₂O₃ were 5.3% from measured ones in r²SCAN (root mean square, with the stretches' anharmonicity taken out), which just misses our bar of 5%. This defect's two were 8% low and 5% high. HSE06's gap of amorphous InGaZnO₄ is 21% under measured ones, and DD-PBE0's and HISS's are 8 to 9% over.", "cell": {"atoms": "In50 Sn10 O95", "side_Å": 12.66, "film's_density_g/cm³": 6.92}, "site": "cell 5, site 128 (In2Sn), an O that was chosen at random, apart from its cell's others", "that_O_in_the_perfect_film": {"its_metals_(and_how_many_O_each_has)": "Sn at 1.95 Å (6 O), In at 2.13 Å (6 O), In at 2.17 Å (6 O)", "Bader_charge_e": -1.3, "electron's_potential_energy_over_the_mean_at_O_eV": 0.07, "atoms_within_3.5_Å_xyz": "O 0.00 0.00 0.00; Sn 0.90 -0.61 1.62; In -0.52 -0.68 -1.95; In -0.33 2.14 0.12; O -1.54 1.48 -1.52; O 2.76 -0.26 0.85; O 1.12 1.86 1.94; O 0.82 0.71 -2.80; O -0.60 -0.40 2.94; O -0.86 -2.78 -1.12; O 0.86 -2.68 1.35; O 2.03 -1.93 -1.57; O -1.76 2.22 1.57; O -3.15 -0.30 0.71; In -2.66 -2.14 -0.26; O -2.69 -0.85 -2.03"}, "cell's_gap_eV": {"r²SCAN": 1.1, "HSE06": 2.04, "DD-PBE0": 2.65, "HISS": 2.99, "HSE06, relaxed": 2.08}, "calculated_static_permittivity_in_the_correction": 17.0, "charges": [{"charge": "+1", "starting_structures": "28", "hydrogen_is": "H on metal", "hydrogen": [{"nearest_O_Å": 2.42, "its_metals": "Sn at 1.79 Å (5 O), In at 1.82 Å (5 O)", "Bader_charge_e": -0.44}], "from_the_chosen_site_Å": 0.82, "film's_change": {"furthest_move": "O by 1.54 Å", "move_over_0.5_Å": "4 O and 1 In", "bonds_broken": "3 In–O and 1 Sn–O", "bonds_made": "3 In–O and 1 Sn–O"}, "atoms_within_3.5_Å_xyz": "H 0.00 0.00 0.00; Sn 0.36 -1.51 0.90; In -0.65 1.68 -0.29; O 2.21 -0.96 0.20; O -0.62 -2.19 -0.85; O 0.90 2.03 1.32; O -1.75 0.74 -1.94; O -1.05 -1.16 2.29; O -2.07 1.59 1.19; In -0.87 -1.13 -2.65; O 0.43 2.38 -2.03; O 0.65 0.08 -3.34", "H's_wavenumbers_cm⁻¹": [1979, 702, 617], "formation_energy_eV": {"r²SCAN": 2.26, "HSE06": 2.23, "DD-PBE0": 2.51, "HISS": 2.86, "HSE06, relaxed": 2.26}, "of_which_the_images'_correction_in_r²SCAN_eV": 0.08, "a_lower_form_one_hop_away": {"hop": "from H on metal to a hydroxyl", "barrier_in_r²SCAN_eV": 0.8, "formation_energy_eV": {"r²SCAN": 2.04, "HSE06": 1.89, "DD-PBE0": 2.17, "HISS": 2.69, "HSE06, relaxed": 1.93}}, "to_add_for_a_free_energy_eV": {"for its O, against 0.2 bar of O₂": {"100 °C": -0.38}, "for its H, against 0.05 bar of H₂": {"100 °C": 0.32}, "note": "Those two gases can't be in equilibrium together. In H₂, water sets a far lower potential for O, which wasn't calculated."}}, {"charge": "0", "starting_structures": "5, of which 5 gave electrons to the conduction band", "no_form": "r²SCAN found none here, and the hybrids weren't tried."}, {"charge": "−1", "starting_structures": "72, of which 52 gave electrons to the conduction band and 1 trapped their charge elsewhere in the film", "hydrogen_is": "H on metal", "hydrogen": [{"nearest_O_Å": 2.398, "its_metals": "In at 1.87 Å (5 O), In at 1.93 Å (5 O)", "Bader_charge_e": -0.46}], "trapped_electrons": {"of_the_highest_filled_level": "Sn with 4 O has 28% (and gains 1.06 e)"}, "from_the_chosen_site_Å": 1.74, "film's_change": {"furthest_move": "O by 0.81 Å", "move_over_0.5_Å": "2 O and 1 In", "bonds_broken": "1 In–O", "bonds_made": "2 In–O"}, "atoms_within_3.5_Å_xyz": "H 0.00 0.00 0.00; In -1.43 1.08 0.54; In 0.99 0.68 -1.51; O 1.50 -1.41 1.23; O -0.66 2.09 -1.27; O -0.40 -0.50 -2.51; O -0.04 1.19 2.32; O 2.22 1.54 0.01; Sn -0.65 -2.00 1.76; O -2.61 0.09 -1.00; In -1.74 -1.90 -1.63; Sn 2.38 -2.26 -0.40; O 2.65 -0.77 -1.83; O 0.74 -3.09 -1.15; In 1.98 1.77 2.12", "H's_wavenumbers_cm⁻¹": [1298, 1220, 737], "trapped_electrons'_Kohn–Sham_level_eV": {"r²SCAN": 0.14, "HSE06": -0.38, "DD-PBE0": -0.98, "HISS": -0.94, "HSE06, relaxed": -0.43}, "formation_energy_eV": {"r²SCAN": 5.05, "HSE06": 4.69, "DD-PBE0": 4.41, "HISS": 4.68, "HSE06, relaxed": 4.64}, "of_which_the_images'_correction_in_r²SCAN_eV": 0.08, "to_add_for_a_free_energy_eV": {"for its O, against 0.2 bar of O₂": {"100 °C": -0.38}, "for its H, against 0.05 bar of H₂": {"100 °C": 0.32}, "note": "Those two gases can't be in equilibrium together. In H₂, water sets a far lower potential for O, which wasn't calculated."}}], "level_(+1/−1)_from_the_conduction_edge_eV": {"r²SCAN": 1.39, "HSE06": 1.23, "DD-PBE0": 0.95, "HISS": 0.91, "HSE06, relaxed": 1.19}, "that_level_with_the_lower_forms_one_hop_away_eV": {"r²SCAN": 1.5, "HSE06": 1.4, "DD-PBE0": 1.12, "HISS": 1.0, "HSE06, relaxed": 1.36}, "stable_charge_at_the_conduction_edge,_before_any_hop": {"r²SCAN": "+1", "HSE06": "+1", "DD-PBE0": "+1", "HISS": "+1", "HSE06, relaxed": "+1"}, "those_methods_agree_on_it": true, "formation_energy_of_this_site's_vacancy_with_no_H,_before_any_settling_elsewhere,_by_charge_eV": {"+2": {"r²SCAN": 1.61, "HSE06": 1.63, "DD-PBE0": 2.19, "HISS": 2.7, "HSE06, relaxed": 1.69}, "0": {"r²SCAN": 2.94, "HSE06": 2.73, "DD-PBE0": 2.73, "HISS": 3.18, "HSE06, relaxed": 2.73}}, "energy_of_filling_it_from_H₂,_for_each_H,_with_electrons_at_the_conduction_edge_eV": {"from charge 0 to +1": {"r²SCAN": -0.68, "HSE06": -0.51, "DD-PBE0": -0.23, "HISS": -0.33, "HSE06, relaxed": -0.47}, "from charge +2 to +1": {"r²SCAN": 0.65, "HSE06": 0.6, "DD-PBE0": 0.32, "HISS": 0.15, "HSE06, relaxed": 0.57}}, "notes": ["At charge −1, in r²SCAN, the highest filled level lies over the conduction edge or within 0.3 eV of it, so in a larger cell the band may take its electrons."], "note_on_the_runs": "A run of rough relaxations has up to four, with the time of all and the steps of the longest.", "run_times": ["rough r²SCAN relaxations of a search, in our DFT code, 49 runs (155 atoms): 80 to 3,076 s each on 4 vCPUs (AMD EPYC, Intel Xeon).", "relaxations with a learned potential, and not DFT, 2 runs (155 atoms): 3 to 9 s each on one shared H100.", "r²SCAN relaxation and single point, in our DFT code, 3 runs (155 atoms): 262 to 612 s each on 8 vCPUs (Intel Xeon).", "single points in HSE06, DD-PBE0, HISS, with the search for lower states, in our DFT code, 3 runs (155 atoms): 40 to 60 s each on one H100.", "HSE06 relaxation and single point, in our DFT code, 2 runs (155 atoms): 22 to 24 s each on one H100.", "r²SCAN force constants by finite differences, in our DFT code, 3 runs (155 atoms): 151 to 345 s each on 8 vCPUs (AMD EPYC, Intel Xeon).", "HSE06 relaxation and single point, in our DFT code (155 atoms): 450 s on 16 vCPUs (AMD EPYC).", "the molecule O₂ in each method, in our DFT code (2 atoms): 290 s on 8 vCPUs (AMD EPYC).", "the molecule H₂ in each method, in our DFT code (2 atoms): 97 s on 8 vCPUs (AMD EPYC).", "single points in r²SCAN, HSE06, DD-PBE0, HISS, with the search for lower states, in our DFT code (155 atoms): 112 s on one H100.", "single points in HSE06, with the search for lower states, in our DFT code (155 atoms): 33 s on one H100."]}